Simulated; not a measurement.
{"material": "amorphous Si₅₄Y₂₉Ca₁₇ oxide", "family": "silicate glasses and oxynitrides", "design": {"base": "Si", "second": "Ca", "second_percent": 17, "third": "Y", "third_percent": 29, "fourth": null, "fourth_percent": 0, "nitrogen": 0}, "nominal_atomic_percent": {"Ca": 6.33, "O": 62.76, "Si": 20.11, "Y": 10.8}, "method": "One cell of this glass, which learned potentials quenched from the melt and DFT then relaxed. One cell's values scatter about the glass's. Springs kept the hot anions from pairing. So fast a quench leaves more disorder than a real glass has, and the composition may really crystallise or unmix. VASP then calculated the cells in r²SCAN+rVV10 at one k-point, without spin. A cell counts as relaxed if no force is over 0.15 eV/Å. A learned potential proposes how the ions follow a strain or a field, and directions in which it slides are pinned. That can leave one cell's modulus a fifth too high. The moduli are Voigt's averages, an upper bound. Neighbours are counted within 1.32 times the cation's usual distance to its three nearest anions, and their means are over the cations. The mean bond length averages each kind of bond's median. The formation energy is from the elements' crystals and molecules, whose runs had their own cutoff and k-meshes, with no correction. The electrons' responses are plain r²SCAN's. The spectrum is of independent electrons on a finer mesh, with the empty bands raised by HSE06's shift. Tauc's line is fitted where α is 30,000 to 200,000 per cm, and no gap is given where it ends well below the cells' lowest transitions. The index is at 633 nm, from ε∞ in a finite field, with that spectrum's dispersion.", "check_against_measurements": {"summary": "Against measurements on dense films and bulk glasses of oxides and oxynitrides, this method's mean error, and its root-mean-square error in a change, were: density 1% low and 5% (45 cases); Young's modulus 18% low and 21% (29 cases); index 1% high and 3% (34 cases); dielectric constant κ 3% low and 37% (76 cases); Tauc gap 13% low and 23% (31 cases, and 1 with no value). Over amorphous materials of all sorts, they were 1% high and 2% for 50 bond lengths, and 1% high and 13% for 53 coordination numbers. No formation energy or thermal conductivity was compared.", "properties": {"density": {"bar": "met", "least_change_taken_as_resolved": "12%"}, "Young's modulus": {"bar": "missed, with an error in a change of 21% (23% among films), against a bar of 11% and 64% for predicting no change", "least_change_taken_as_resolved": "26%"}, "refractive index": {"bar": "missed, with an error in a change of 4.1% among films, against a bar of 3.5% and 19% for predicting no change", "least_change_taken_as_resolved": "7%"}, "dielectric constant κ": {"bar": "missed, with an error in a change of 37% (45% among films), against a bar of 15% and 90% for predicting no change", "least_change_taken_as_resolved": "57%"}, "Tauc gap": {"bar": "missed, with an error in a change of 23%, against a bar of 9% and 39% for predicting no change", "least_change_taken_as_resolved": "26%"}, "mean bond length": {"bar": "missed, with an error in a change of 2.7% among films, against a bar of 2% and 22% for predicting no change", "least_change_taken_as_resolved": "4%"}, "mean coordination number": {"bar": "missed, with an error in a change of 13% (15% among films), against a bar of 10% and 69% for predicting no change", "least_change_taken_as_resolved": "17%"}}}, "atoms_in_the_cell": {"Ca": 6, "O": 64, "Si": 20, "Y": 12}, "density_g_per_cm3": 3.372, "youngs_modulus_gpa": 63.817, "mean_coordination": 4.921, "mean_bond_length_angstrom": 2.027, "formation_energy_ev_per_atom": -3.316, "bulk_modulus_gpa": 49.945, "shear_modulus_gpa": 24.792, "failures": [], "structure_from_the_learned_potential": {"cubic_cell_side_angstrom": 11.279, "positions_angstrom": {"Ca": [[10.02, 0.487, 0.271], [3.526, 7.803, 0.044], [2.304, 4.138, 5.113], [1.183, 11.153, 3.244], [1.502, 10.543, 8.5], [1.305, 3.627, 10.927]], "O": [[4.914, 7.856, 2.444], [6.604, 9.805, 2.82], [9.246, 9.921, 2.978], [6.938, 9.514, 9.287], [1.133, 8.774, 4.381], [6.825, 1.743, 6.776], [7.682, 2.776, 2.666], [0.31, 3.961, 6.38], [8.723, 3.079, 5.4], [3.483, 3.114, 0.716], [4.502, 1.145, 5.53], [11.124, 6.962, 2.889], [11.084, 8.899, 8.652], [3.685, 8.229, 4.867], [7.739, 4.128, 7.661], [9.35, 1.926, 7.572], [8.168, 6.862, 3.484], [2.792, 9.678, 1.366], [6.913, 2.55, 0.054], [2.355, 8.794, 6.944], [4.503, 3.612, 9.191], [1.538, 6.166, 4.817], [0.295, 10.568, 1.278], [5.335, 10.113, 7.316], [1.957, 4.429, 8.928], [4.073, 3.263, 3.355], [4.972, 0.183, 9.59], [4.431, 8.721, 9.268], [6.628, 6.689, 7.928], [5.647, 1.281, 2.047], [8.915, 10.588, 7.452], [2.649, 10.64, 5.02], [9.306, 6.341, 7.81], [6.158, 4.157, 4.463], [1.626, 3.26, 2.732], [4.114, 5.793, 3.85], [10.881, 6.727, 9.993], [7.932, 8.645, 5.685], [10.866, 1.71, 3.509], [10.546, 0.366, 9.438], [2.172, 11.18, 10.656], [1.21, 8.706, 10.81], [5.809, 4.862, 1.958], [10.618, 4.328, 2.846], [11.109, 2.421, 0.944], [5.274, 9.498, 0.478], [5.071, 6.307, 10.794], [3.695, 5.918, 7.733], [8.212, 5.857, 10.31], [9.82, 8.837, 11.126], [7.267, 7.967, 1.055], [1.84, 1.758, 5.107], [2.908, 1.035, 2.251], [10.474, 4.318, 9.933], [10.527, 7.395, 5.472], [2.859, 0.668, 7.401], [1.22, 5.407, 1.059], [11.234, 0.271, 6.905], [8.037, 0.473, 1.57], [5.92, 7.356, 4.911], [9.883, 5.893, 0.964], [3.534, 3.43, 6.903], [7.887, 5.902, 5.75], [7.549, 0.315, 4.313]], "Si": [[8.11, 2.755, 6.867], [7.839, 5.754, 7.416], [3.044, 2.622, 2.194], [4.63, 7.325, 3.93], [0.46, 7.232, 4.454], [1.554, 10.095, 0.424], [9.758, 5.612, 10.578], [10.995, 8.352, 10.164], [11.215, 5.614, 1.918], [0.046, 2.825, 2.462], [6.046, 8.798, 1.68], [5.443, 10.011, 8.992], [2.927, 0.802, 5.794], [3.43, 4.403, 8.203], [2.387, 9.084, 5.385], [7.072, 1.86, 1.468], [7.921, 10.792, 2.942], [7.559, 7.277, 4.908], [5.088, 4.589, 3.324], [10.002, 0.417, 7.962]], "Y": [[4.723, 1.744, 7.868], [9.696, 8.436, 7.083], [4.473, 7.756, 7.266], [6.001, 1.944, 4.213], [8.289, 4.516, 3.764], [4.142, 0.125, 0.558], [0.077, 5.183, 8.045], [5.396, 4.221, 11.167], [7.138, 10.653, 6.294], [6.748, 7.473, 10.148], [9.292, 8.101, 1.851], [10.957, 2.102, 5.694]]}}, "structure_relaxed_by_dft": {"cubic_cell_side_angstrom": 11.252, "positions_angstrom": {"Ca": [[9.985, 0.509, 0.256], [3.503, 7.782, 0.043], [2.306, 4.126, 5.092], [1.169, 11.115, 3.234], [1.51, 10.527, 8.486], [1.32, 3.611, 10.886]], "O": [[4.898, 7.841, 2.44], [6.611, 9.769, 2.829], [9.259, 9.882, 3.004], [6.922, 9.493, 9.237], [1.108, 8.757, 4.385], [6.813, 1.731, 6.779], [7.677, 2.771, 2.657], [0.301, 3.962, 6.338], [8.688, 3.071, 5.386], [3.487, 3.098, 0.712], [4.503, 1.131, 5.516], [11.101, 6.949, 2.88], [11.062, 8.877, 8.62], [3.661, 8.216, 4.851], [7.713, 4.121, 7.661], [9.345, 1.932, 7.566], [8.145, 6.846, 3.471], [2.778, 9.65, 1.374], [6.906, 2.511, 0.042], [2.354, 8.788, 6.944], [4.474, 3.602, 9.177], [1.556, 6.153, 4.782], [0.286, 10.564, 1.263], [5.285, 10.104, 7.303], [1.932, 4.404, 8.881], [4.072, 3.247, 3.352], [4.959, 0.191, 9.585], [4.414, 8.699, 9.259], [6.592, 6.682, 7.908], [5.643, 1.265, 2.063], [8.896, 10.571, 7.437], [2.634, 10.622, 5.009], [9.269, 6.344, 7.81], [6.15, 4.16, 4.462], [1.624, 3.252, 2.722], [4.091, 5.775, 3.837], [10.848, 6.706, 9.975], [7.909, 8.631, 5.67], [10.833, 1.69, 3.48], [10.557, 0.362, 9.412], [2.186, 11.162, 10.63], [1.202, 8.696, 10.78], [5.804, 4.844, 1.953], [10.599, 4.316, 2.841], [11.088, 2.429, 0.92], [5.27, 9.483, 0.478], [5.047, 6.294, 10.769], [3.668, 5.909, 7.707], [8.169, 5.831, 10.292], [9.782, 8.822, 11.088], [7.25, 7.936, 1.049], [1.837, 1.765, 5.085], [2.896, 1.024, 2.25], [10.444, 4.301, 9.893], [10.502, 7.33, 5.475], [2.849, 0.682, 7.389], [1.231, 5.399, 1.048], [11.217, 0.265, 6.866], [8.037, 0.46, 1.588], [5.892, 7.334, 4.908], [9.858, 5.869, 0.962], [3.541, 3.42, 6.87], [7.866, 5.889, 5.741], [7.55, 0.31, 4.327]], "Si": [[8.094, 2.75, 6.866], [7.807, 5.745, 7.406], [3.044, 2.612, 2.192], [4.603, 7.308, 3.923], [0.457, 7.207, 4.443], [1.552, 10.083, 0.421], [9.721, 5.588, 10.55], [10.965, 8.332, 10.133], [11.196, 5.601, 1.911], [0.047, 2.816, 2.445], [6.037, 8.776, 1.683], [5.417, 9.993, 8.976], [2.923, 0.808, 5.779], [3.412, 4.39, 8.172], [2.371, 9.071, 5.382], [7.063, 1.842, 1.47], [7.931, 10.756, 2.963], [7.532, 7.262, 4.897], [5.079, 4.578, 3.319], [9.994, 0.418, 7.938]], "Y": [[4.719, 1.739, 7.863], [9.673, 8.428, 7.06], [4.468, 7.74, 7.249], [6.01, 1.946, 4.229], [8.284, 4.515, 3.746], [4.15, 0.136, 0.57], [0.062, 5.174, 8.004], [5.404, 4.215, 11.13], [7.102, 10.631, 6.305], [6.721, 7.462, 10.124], [9.269, 8.078, 1.841], [10.925, 2.098, 5.657]]}}, "run_times": ["melt and quench on the learned potential PET-MAD-S 1.6 (with VASP's single points, to correct its pressure), 6 runs (97 to 102 atoms): 4,463 to 6,439 s each on 4 vCPUs (AMD EPYC, Intel Xeon).", "r²SCAN+rVV10 relaxation in VASP, 6 runs (97 to 102 atoms): 356 to 1,534 s each on 16 vCPUs (AMD EPYC, Intel Xeon).", "r²SCAN response to a field in VASP, 4 runs (97 to 102 atoms): 1,957 to 4,310 s each on 16 vCPUs (AMD EPYC).", "r²SCAN response to a field in VASP (again, by damped steps, as the Born charges had missed their sum rule) (97 atoms): 3,034 s on 16 vCPUs (AMD EPYC).", "r²SCAN+rVV10 force constants in VASP, 4 runs (97 to 102 atoms): 486 to 1,407 s each on 16 vCPUs (AMD EPYC, Intel Xeon).", "r²SCAN+rVV10 elastic constants in VASP, 6 runs (97 to 102 atoms): 770 to 2,936 s each on 16 vCPUs (AMD EPYC, Intel Xeon).", "HSE06 levels in VASP, 4 runs (97 to 102 atoms): 208 to 287 s each on 16 vCPUs (AMD EPYC).", "r²SCAN optical spectrum in VASP, 4 runs (97 to 102 atoms): 745 to 921 s each on 16 vCPUs (AMD EPYC)."]}